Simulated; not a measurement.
{"formula": "C10H18MgN12O6", "space_group": "P-1", "property": "spin–orbit splittings at the band edges", "method": {"name": "r²SCAN with spin–orbit coupling", "program": "dft", "known_error": "In our tests on 11 semiconductors with no atom heavier than tellurium, r²SCAN's split-off energies were typically 5% under the measured ones (in Carrier and Wei, arXiv:cond-mat/0403409), while its gaps are usually too narrow, and its spin splittings have had only one test against measurement (Sakano et al., arXiv:1205.3005)."}, "notes": ["The bands, and so the gap, were made self-consistent with spin–orbit coupling, with no atom moved.", "The crystal has an inversion, which with time reversal keeps every level twofold, so no band's spins are split.", "Coordinates of k are in the reciprocal axes of the conventional cell.", "The remaining notes are on the crystal's structure and ground state.", "In a crystal of molecules, the gap in r²SCAN+rVV10 was typically 35 to 45% narrower than by G₀W₀ in our tests."], "values": {"r²SCAN_gap_without_the_coupling_eV": 3.31, "r²SCAN_gap_with_the_coupling_eV": 3.31, "valence_top_at": "zone-boundary point k = (0, 0, 0.5)", "conduction_bottom_at": "Γ", "valence_spin_splitting_meV": 0, "valence_spin_splitting_coefficient_α_eV_Å": 0, "conduction_spin_splitting_meV": 0, "conduction_spin_splitting_coefficient_α_eV_Å": 0}, "structure": {"cell": {"a": 7.652, "b": 7.791, "c": 8.494, "alpha": 62.24, "beta": 68.99, "gamma": 78.17}, "sites": [["Mg", "1a", 0, 0, 0], ["C", "2i", 0.177, 0.6356, 0.492], ["C", "2i", 0.2583, 0.5931, 0.7405], ["C", "2i", 0.3423, 0.7281, 0.3722], ["C", "2i", 0.4205, 0.6955, 0.62], ["C", "2i", 0.4585, 0.2609, 0.3059], ["O", "2i", 0.0543, 0.9801, 0.7517], ["O", "2i", 0.1245, 0.7227, 0.1098], ["O", "2i", 0.2556, 0.1116, 0.9012], ["N", "2i", 0.1374, 0.564, 0.6767], ["N", "2i", 0.2319, 0.1722, 0.2784], ["N", "2i", 0.2847, 0.1961, 0.3994], ["N", "2i", 0.3676, 0.2199, 0.1188], ["N", "2i", 0.4643, 0.758, 0.4351], ["N", "2i", 0.4881, 0.723, 0.8686], ["H", "2i", 0.0343, 0.0704, 0.2746], ["H", "2i", 0.0503, 0.6069, 0.1711], ["H", "2i", 0.0772, 0.6211, 0.4361], ["H", "2i", 0.1364, 0.0663, 0.6302], ["H", "2i", 0.2509, 0.7018, 0.0334], ["H", "2i", 0.2281, 0.5329, 0.8904], ["H", "2i", 0.3075, 0.1569, 0.9652], ["H", "2i", 0.3412, 0.148, 0.7733], ["H", "2i", 0.3753, 0.7805, 0.2224]], "relaxed_in": "r²SCAN+rVV10", "starting_structure": "a measured one from the Crystallography Open Database"}, "ground_state": {"method": "r²SCAN+rVV10", "program": "dft", "energy_above_hull_meV_per_atom": 205, "magnetic_order": "none"}, "notes_on_the_results": {"notes": ["Without the coupling, neither edge is a threefold level that lies clear of the other bands, so no split-off energy is given.", "The remaining notes are on the crystal's structure and ground state.", "Its volume ends 10% smaller than in the measured structure from which it began. The calculation leaves out thermal and zero-point expansion."]}, "run_times": {"this_property": ["r²SCAN single point, 2 runs (47 atoms): 9 s (3×3×3 k-mesh) and 27 s (100 k-points) on 16 vCPUs (Intel Xeon).", "r²SCAN single point with band energies, 3 runs (47 atoms, 3×3×3 k-mesh): from 15 s (bands at 31 k-points) to 24 s (bands at 124 k-points) on 16 vCPUs (Intel Xeon), summing to 60 s.", "r²SCAN+SOC single point with band energies (47 atoms, 3×3×3 k-mesh, with a search for the band edges over many further k-points): 30 s on 16 vCPUs (Intel Xeon).", "Together these used 34 vCPU-minutes."]}}